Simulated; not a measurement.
{"formula": "TmPdAs", "space_group": "Pnma", "property": "Bader charges", "method": {"name": "r²SCAN, with Bader's analysis of the density", "program": "our DFT code", "known_error": "In our tests on ten compounds of lanthanides with 4f in the core, our DFT code's charge on the lanthanide was 0.03 to 0.08 e higher than VASP's, and no other element's differed by more."}, "notes": ["A Bader charge is not an oxidation state: in a salt it's usually smaller, and in an alloy it also counts how the atoms share the space.", "Our own script averages the atoms' charges, and gives any maximum of the density on a bond between two like atoms of a non-metal or metalloid to those atoms.", "Electrons between the atoms, as in an electride, count as an atom's unless the density has a maximum there.", "The remaining notes are on the crystal's structure and ground state.", "Tm is calculated as trivalent, with its 4f electrons held in the core, so their moment and levels are left out. Its PAW file is pslibrary's, regenerated with an added f projector that was set by agreement with VASP."], "caution": "The crystal's structure or ground state is in some doubt; see the notes after the results.", "structure": {"cell": {"a": 6.972, "b": 4.054, "c": 7.869}, "sites": [["Tm", "4c", 0.035, 0.25, 0.1924], ["Pd", "4c", 0.1399, 0.25, 0.5634], ["As", "4c", 0.2426, 0.25, 0.8791]], "relaxed_in": "r²SCAN", "starting_structure": "a calculated one from the Materials Project"}, "values": {"mean_charges_e": {"Tm": 1.67, "Pd": -0.55, "As": -1.12}, "mean_basin_volumes_Å3": {"Tm": 14.8, "Pd": 19.1, "As": 21.7}}, "ground_state": {"method": "r²SCAN", "program": "our DFT code", "energy_above_hull_meV_per_atom": 8, "magnetic_order_without_4f_moments": "none"}, "notes_on_the_results": {"notes": ["The remaining notes are on the crystal's structure and ground state.", "Learned potentials relaxed some other structures of this formula and put them higher, and DFT didn't calculate them, so one may still be lower.", "The ground state's bands, in r²SCAN, touch or overlap only slightly, and that functional can close a real gap."]}, "run_times": {"this_property": ["Our DFT code, r²SCAN single point with Bader charges (12 atoms, 400 k-points): 16 s on 16 vCPUs (AMD EPYC)."]}}